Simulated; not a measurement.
{"formula": "La2CoPN", "space_group": "P2_1/m", "property": "electric field gradients and quadrupole couplings", "method": {"name": "r²SCAN", "program": "dft", "known_error": "In our tests on 74 crystals, none a known magnet or with a U, 83 quadrupole couplings lay typically 10% from the measured ones, but small ones can be far off, and in four salts with nearly degenerate d orbitals Fe's Mössbauer splittings were mostly 1.6 to 3 times too large."}, "notes": ["The gradients are for atoms at rest. Vzz is the tensor's principal value of largest size. A coupling is the size of eQVzz/h, for the isotope's tabulated quadrupole moment Q (Stone, IAEA, INDC(NDS)-0833, 2021). A site's number counts its element's sites in the structure's order.", "The gradients are those of the magnetic state, whose order, uneven filling of the orbitals or slight distortion can give a site a gradient or an asymmetry that the structure's symmetry forbids. Where it makes a site's atoms differ, the largest is given. An NQR line leaves out the hyperfine field of that order, which would split it.", "The remaining notes are on the crystal's structure and ground state.", "r²SCAN can give a metal moments that are too large, or that the real one lacks, and can choose the wrong order.", "r²SCAN puts the magnetic metals Cr, Fe and Co too low in energy beside many of their compounds, so this crystal's energy above the hull may be too high."], "caution": "Some of these results are doubtful; see the notes after them.", "values": {"sites": {"La1": {"Vzz_1e21_V_per_m2": 10.1, "asymmetry": 0.0, "isotope": "139La", "quadrupole_coupling_size_MHz": 50.2, "highest_NQR_line_MHz": 10.8}, "La2": {"Vzz_1e21_V_per_m2": 3.14, "asymmetry": 0.63, "isotope": "139La", "quadrupole_coupling_size_MHz": 15.6, "highest_NQR_line_MHz": 3.21}, "Co": {"Vzz_1e21_V_per_m2": 3.71, "asymmetry": 0.39, "Vzz_axis": "at 71° to its shortest bond (to N)", "isotope": "59Co", "quadrupole_coupling_size_MHz": 37.7, "highest_NQR_line_MHz": 7.95}, "P": {"Vzz_1e21_V_per_m2": 1.05, "asymmetry": 0.68}, "N": {"Vzz_1e21_V_per_m2": -0.58, "asymmetry": 0.42, "isotope": "14N", "quadrupole_coupling_size_MHz": 0.285, "highest_NQR_line_MHz": 0.243}}}, "structure": {"cell": {"a": 6.329, "b": 3.947, "c": 8.3, "beta": 108.77}, "sites": [["La", "2e", 0.2133, 0.25, 0.3911], ["La", "2e", 0.2239, 0.25, 0.9637], ["Co", "2e", 0.5173, 0.25, 0.7447], ["P", "2e", 0.674, 0.25, 0.3004], ["N", "2e", 0.8287, 0.25, 0.8295]], "relaxed_in": "r²SCAN", "starting_structure": "a calculated one from the Alexandria database"}, "ground_state": {"method": "r²SCAN", "program": "dft", "energy_above_hull_meV_per_atom": 140, "magnetic_order": "antiferromagnetic"}, "notes_on_the_results": {"notes": ["By Löwdin's projections, Co's d orbitals hold 7.83 electrons, and dxy + dx²−y² − (dxz + dyz)/2 − dz² is −0.28, with z along the axis of Vzz. These counts move charge from anions to cations, so they compare only between sites with like neighbours, and to about 0.03 electron. A positive imbalance makes Vzz more positive, but uneven p orbitals, which aren't counted, often outweigh it.", "At La1, La2, P and N, a coarser mesh of k-points may change the gradient by up to a quarter, or by 0.04 × 10²¹ V/m² where it is small."]}, "run_times": {"this_property": ["r²SCAN single point with electric field gradients, 2 runs (20 atoms, spin-polarised): 79 s (240 k-points) and 2.2 min (486 k-points) on 16 vCPUs (AMD EPYC).", "r²SCAN single point (20 atoms, 240 k-points, spin-polarised): 80 s on 16 vCPUs (AMD EPYC).", "Together these used 78 vCPU-minutes."]}}